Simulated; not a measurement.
{"formula": "SrFeTeO6", "space_group": "C2", "property": "refractive index and optical absorption", "method": {"name": "r²SCAN+U by independent particles, moved to HSE06's gap, without excitons, local fields, phonons or spin–orbit coupling", "program": "dft", "known_error": "We have no test on magnets, and in our tests on 54 other crystals with direct gaps over 1.2 eV, it missed the refractive index measured below the gap by 3% on average."}, "notes": ["HSE06 can hold up moments and open a false gap in a compound that is really a metal, as many with one d electron or a mixed valence are.", "The onsets share the error of HSE06's gap. In our tests on 44 magnetic insulators of 3d metals, HSE06 missed the measured gap, mostly an edge of absorption, by 0.7 eV on average, and was usually too wide.", "Coordinates of k are in the reciprocal axes of the conventional cell.", "The remaining notes are on the crystal's structure and ground state.", "In our tests on oxides, the gap in r²SCAN with a U missed measured ones by 0.5 eV on average, and was about as often too wide as too narrow.", "r²SCAN+U can choose the wrong magnetic order, or give one to a crystal that really has none."], "caution": "Some of these results are doubtful; see the notes after them.", "values": {"refractive_index_at_long_wavelengths": 2.14, "electronic_permittivity": 4.62, "refractive_index_at_589_nm": 2.0, "refractive_index_at_589_nm_by_polarisation": {"at 9° from a": 1.08, "nearly perpendicular to the ab plane": 1.99, "along b": 2.93}, "birefringence_at_long_wavelengths": 0.406, "birefringence_at_589_nm": 1.855, "abbe_number": null, "onset_of_direct_absorption_at_1_per_μm_eV": 1.71, "onset_above_band_gap_eV": 0.1, "onset_of_direct_absorption_at_10_per_μm_eV": 1.91, "direct_absorption_at_589_nm_per_μm": 10, "efficiency_of_an_ideal_solar_cell_0.5_μm_thick_by_direct_absorption_percent": 20.6}, "structure": {"cell": {"a": 5.253, "b": 8.723, "c": 5.397, "beta": 91.58}, "sites": [["Sr", "2a", 0, 0, 0], ["Fe", "2b", 0, 0.6714, 0.5], ["Te", "2b", 0, 0.3326, 0.5], ["O", "4c", 0.1162, 0.507, 0.6988], ["O", "4c", 0.1811, 0.1975, 0.714], ["O", "4c", 0.1918, 0.8162, 0.6903]], "relaxed_in": "r²SCAN+U (U = 2.5 eV on Fe)", "starting_structure": "a calculated one from the Open Quantum Materials Database"}, "ground_state": {"method": "r²SCAN+U", "program": "dft", "energy_above_hull_meV_per_atom": 17, "magnetic_order": "ferromagnetic", "kind_of_order_is_decided_in_this_method": false}, "notes_on_the_results": {"notes": ["Every transition is moved up by 1.12 eV, which makes the least direct gap 1.71 eV, as in HSE06. The band gap in HSE06 is 1.61 eV, and without phonons nothing is absorbed between the two.", "The transition across r²SCAN+U's least direct gap, at the zone-boundary point k = (0, 1, 0.5), is weak: its Kane energy 2|p|²/m is 0.11 eV, as a mean over polarisations. No transition at that point up to 3.0 eV higher has a mean Kane energy of 1 eV.", "Some polarisation reaches 1 per μm at 1.71 eV, and at 1.94 eV all of them do, a spread of 0.23 eV. The first polarisation lies at 5° from a and the last along c, 84° apart.", "Up to 9 eV, the mean ε₂, smoothed, has 6 peaks, of which the lowest in energy and the most prominent are 2.2 at 2.0 eV, 4.3 at 3.0 eV, 4.0 at 5.4 eV and 2.8 at 7.4 eV.", "Light of 589 nm lies above the direct gap, so the index there is the real part of a complex one, which we haven't tested and which can change fast with the wavelength. The mean index doesn't rise from 656 nm to 486, where it is 2.52 and 2.27, so it has no Abbe number.", "The mean indices, the absorption, its onsets and the efficiency are from n and k averaged over the three principal polarisations, whose permittivities are the eigenvalues of the complex tensor. The electronic permittivity is the mean of those eigenvalues in the static limit, and so needn't be the mean index squared. At 589 nm the three polarisations have indices of 1.08, 1.99 and 2.93, and coefficients 4πk/λ of 7.4, 2.4 and 20 per μm. The onsets that are given for single polarisations are for linear ones, which needn't be these. Where the polarisations differ much, a real film or powder can be far from their mean, depending on its grains' size and orientation.", "Sunlight (AM1.5G) offers 25.1 mA/cm² above the band gap of 1.61 eV, of which a film 500 nm thick on a mirror, with no reflection at its front, absorbs 17.2 by direct transitions. With only the radiative loss of a perfect absorber with that gap, a film's efficiency would be 20.6%. That is as uncertain as the absorption near the edge.", "The shift exceeds the gap that it corrects, so the strength of the absorption near the edge is uncertain. Where that absorption is strong, the index is uncertain too, even at long wavelengths. In a magnet one shift for all transitions is crude, and those within an ion's own shell, which colour many such crystals, are missing. If p, d or f levels of Te form a band edge, spin–orbit coupling mixes them, which can brighten a weak or forbidden transition, though not one that parity forbids, and can shrink the spread between polarisations.", "The remaining notes are on the crystal's structure and ground state.", "The magnetic order is undecided, since the lowest states are too close to rank with confidence.", "The gap depends on the order: in r²SCAN+U and on the same k-points, another state, with opposed spins and no net moment, has a gap that is 0.08 eV wider."]}, "run_times": {"this_property": ["HSE06 single point with band energies (9 atoms, 63 k-points, bands at 6 k-points, spin-polarised): 44 s on 16 vCPUs (AMD EPYC).", "r²SCAN+U single point with independent-particle optics, 2 runs (9 atoms, 384 k-points, spin-polarised): 43 s (1 k-point for the optics, 23 empty bands) and 3.0 min (38 empty bands) on 16 vCPUs (AMD EPYC).", "Together these used 71 vCPU-minutes."]}}